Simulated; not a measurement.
{"formula": "CaLu2O4", "space_group": "Pnma", "property": "point defect", "of": {"defect": "Li on Ca's site"}, "method": {"name": "r²SCAN supercell at one k-point, searched from several starting structures in PBEsol, corrected for its size, and set against HSE06's band edges", "program": "VASP 6.6.1, with our DFT code for the band edges and the permittivity, and pydefect 0.10.1 for the correction", "known_error": "Twenty-four acceptors' levels were 0.26 eV from measured ones on average, and mostly too deep; formation energies were 0.5 eV off for Schottky and Frenkel pairs, nearly all in halides, and a like calculation of neutral oxygen vacancies was 0.8 eV off."}, "notes": ["Charges from +1 to −1 were calculated, in a supercell of 84 atoms whose images lie 9.7 Å apart. There, at one mean-value k-point, away from Γ, VASP relaxed ten defect structures with PBEsol, and then, with r²SCAN, the best at each charge that the defect held. A relaxation stops, often at its first step in the second functional, once it is predicted to gain under 4 meV more in the first or 8 meV in the second, and that gain is counted. One that runs out of steps may have up to 50 meV left. The size correction (after Kumagai and Oba) uses a static permittivity of 18 to 48 by axis.", "This Li has no valence electron left to give once the defect's charge is −1, so at +1 the further holes are on the host's atoms. Only the nearest neighbours are listed, so longer bonds may be left out.", "The remaining notes are on the crystal's structure and ground state.", "The gap in r²SCAN is typically 20 to 30% too narrow, by our tests."], "caution": "Some of these results are doubtful; see the notes after them.", "structure": {"cell": {"a": 9.692, "b": 3.285, "c": 11.549}, "sites": [["Ca", "4c", 0.2454, 0.25, 0.1489], ["Lu", "4c", 0.0769, 0.25, 0.8895], ["Lu", "4c", 0.0786, 0.25, 0.3876], ["O", "4c", 0.0781, 0.25, 0.5801], ["O", "4c", 0.2866, 0.25, 0.8185], ["O", "4c", 0.3685, 0.25, 0.5214], ["O", "4c", 0.491, 0.25, 0.2858]], "relaxed_in": "r²SCAN", "starting_structure": "a measured one from the Crystallography Open Database"}, "values": {"stable_charges": null, "transition_levels": null, "formation_energy_with_fermi_level_at_valence_band_top_eV": null, "formation_energy_with_fermi_level_in_mid_gap_eV": null}, "ground_state": {"method": "r²SCAN", "program": "our DFT code", "energy_above_hull_meV_per_atom": 32, "magnetic_order": "none"}, "notes_on_the_results": {"notes": ["The band edges are HSE06's, by our DFT code, 5.3 eV apart. Aligned by the mean electrostatic potential, HSE06's valence-band top lies 0.94 eV below r²SCAN's, and its conduction-band bottom 0.35 eV above r²SCAN's, whose gap is 4.05 eV with the supercell's settings. Unless it is said below, a deep level stays put while those edges move, so its depth changes by that edge's shift.", "The defect's levels aren't settled, since r²SCAN puts Lu's 4f levels so high that they make much of the valence-band top, and would take a hole that belongs elsewhere.", "What follows is what came out all the same, and none of it is settled. As the Fermi level rises through the gap, the defect's charge goes from +1 to −1. (+1/−1) isn't settled: at a charge of 0, the search for a trapped hole found only one that has at most a quarter of its orbital on any one atom, and whose depth this method can't give. Such a carrier can still be a small polaron that one atom shares with its neighbours. By r²SCAN or r²SCAN+rVV10, with the self-interaction taken out, most that we examined had over two thirds of their orbital on seven atoms. Whatever that state's energy, the charges +1 and −1 cross 0.47 eV above the valence-band top and 4.87 eV below the conduction-band bottom, so the acceptor level is at least that deep. The charge of +1 may not be stable at all, since the state at a charge of 0 may lie lower.", "At a charge of −1, it has 4 O at 2.03 to 2.58 Å, where Ca had 8 O at 2.47 to 2.86 Å (of which 4 O are now 2.98 to 3.44 Å away), and lies 0.6 Å off the site. At a charge of +1, it has 6 O at 2.01 to 2.75 Å, where Ca had 8 O at 2.47 to 2.86 Å (of which 2 O are now 3.08 to 3.36 Å away), and lies 0.4 Å off the site, and one O atom has moved 1.2 Å off its site, and two O have formed a bond of 1.54 Å.", "Formation energy, not settled: −0.16 eV with the Fermi level in mid-gap (1.56 eV at the valence-band top and −2.84 eV at the conduction-band bottom), under the conditions of growth that favour the defect most, with chemical potentials, counted from the elements at 0 K, of −2.53 eV for Li and −5.34 eV for Ca, in equilibrium with O₂ gas at 1000 K and 1 bar, solid CaO from the Materials Project, solid Lu₂O₃ from the Materials Project and solid LiLuO₂ (structure by analogy). Where the energy is below zero, the defect would form until it had moved the Fermi level. These energies put the crystal 32 meV per atom above its competing phases of other formulas, so it is taken as level with them, which narrows the chemical potentials' range or fixes them.", "These further numbers aren't settled. At a charge of 0 the search for a trapped hole found one that is bound by 0.46 eV, but only 21% of it lies on its leading atom. The distortion that traps the hole costs 0.55 eV, so that its light would peak at 4.34 eV."]}, "run_times": {"this_property": ["Our DFT code, r²SCAN single point (28 atoms, 24 k-points): 21 s on 4 vCPUs (Intel Xeon 6975P-C).", "Our DFT code, HSE06 single point (28 atoms, 12 k-points): 70 s on 16 vCPUs (Intel Xeon).", "Our DFT code, r²SCAN single point with band energies (28 atoms, 81 k-points, bands at 4 k-points): 30 s on 4 vCPUs (Intel Xeon 6975P-C).", "Our DFT code, r²SCAN DFPT Γ-point phonons, permittivity and Born charges with their ground state (28 atoms, 24 k-points, further k-points of its own for the field's response): 1.8 min on 16 vCPUs (AMD EPYC).", "pydefect, finite-size charge corrections, 19 runs: 2 to 6 s each on 4 vCPUs, summing to 61 s.", "Its runs, timed or not, include those on the perfect crystal, and any on an element, but not those behind its hull of competing phases."]}}